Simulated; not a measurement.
{"film": "amorphous In–Zn oxide (In:Zn = 2:1)", "defect": "an oxygen vacancy", "method": "Plane-wave PAW DFT in VASP 6.6.1, with the potentials In_d, Ga_d_GW, Zn, O and H, at 450 eV, in a periodic amorphous cell of about 72 metal atoms, made self-consistent at the one k-point (¼, ¼, ¼). Each run begins with a rough one in PBEsol, which in a charged cell gives a BRMIX warning, as it starts from neutral atoms. Every run is a single point at a structure that r²SCAN relaxed in our DFT code, in a cell that a learned potential had quenched. A defect's structure is a minimum from a search about one site. It needn't be the lowest there, nor its charge the stable one. The cell has one defect for about 100 O, and a uniform background cancels any charge. Its O are matched to the perfect film's by the least movement, which also names any vacant site, and a distance from the defect is from the nearest of that site and its H. r²SCAN and LAK are meta-GGAs, and HSE06 is a screened hybrid. A quadrupole coupling, as NMR sees it, is C_Q = eQV_zz/h, where V_zz is the largest principal value in size of the electric field gradient at the nucleus, with the atoms at rest and no spin. η is that tensor's asymmetry, from 0 to 1, and near 1 the sign of C_Q means little. Q is 2.85783 for ²H, −25.58 for ¹⁷O, 772 for ¹¹⁵In, 107 for ⁷¹Ga and 122 for ⁶⁷Zn, in mb (Pyykkö, Mol. Phys. 116, 1328, 2018), the last good to 8%. The cores are frozen, so their polarisation is left out. The atoms described are any H, any hydroxyl's O, the nearest metal to any H on metal and, where electrons are trapped, the nearby metal or pair of metals whose spheres gain most s electrons in r²SCAN. Beside an H, those must also match the metals that hold the electrons in our DFT code. If that leaves no O or no metal, the most changed one is added, which is that within 4 Å whose 1s level the defect moves most, up or down. In, Ga and Zn count as bonded to O within 2.65, 2.35 and 2.5 Å, and to H within 2.45, 2.2 and 2.25, and H to O within 1.3.", "film's_making": "The film is modelled by 8 cubic, periodic and stoichiometric cells of 168 atoms, with no surface and no hydrogen of their own. A learned potential cooled each from a melt, at 30 K/ps from 1,900 to 700 K, at no pressure. Most compositions were cooled more slowly, but those like this one then tend to crystallise. r²SCAN relaxed the cells to zero pressure, though a cube keeps a shear stress of about 1 GPa, and aged them: it put a vacancy (neutral, and +2) or a proton at each O, or a hydride beside each metal atom, relaxed, undid that and relaxed again, and kept any form that was over 0.04 eV lower with no O–O or metal–metal bond. A wider search can still find lower ones. A sputtered or ALD film isn't made so, and its structure may differ.", "known_errors": "Against PySCF's r²SCAN with all electrons in 11 small molecules, the gradients at In, Ga and Zn were on average 10 to 12% too small with the usual potentials, and 2 to 4% with semicore ones, which free the next s and p shells. With either they were about 4% too small at O, and 3% too large at H. In four cells of amorphous InGaZnO₄, semicore potentials raised In's by 10%, Ga's by 9% and Zn's by 4%. No value here is corrected for that. In five defects' cells with the usual potentials, a cutoff of 600 eV or four k-points moved an element's in r²SCAN by under 1% on average. No larger cell was tried, and no second code has repeated a film.", "lab_check": "Against seven measured couplings of Zn, Ga and O in crystalline oxides and hydroxides, r²SCAN's median miss was 20%, which misses our bar of 15%, LAK's 20% and HSE06's 18%. r²SCAN's were 20 to 26% too small at three Ga, 43% at the one Zn, and up to 17% too large at three O. With semicore potentials, which we tried afterwards, its median miss was 18%. We found none at In or H, or in a film.", "series": "Quadrupole couplings: oxygen vacancies in amorphous In–Zn oxide (In:Zn = 2:1)", "cell": {"name": "cell 8, site 73", "atoms_with_no_defect": "In48 Zn24 O96", "side_Å": 13.08, "film's_density_g/cm³": 6.48}, "charge": "0", "metals_about_the_vacant_site_in_the_perfect_film": "InZn3", "atoms_within_4_Å_of_the_defect_or_described_below,_by_their_numbers_in_this_cell,_xyz_in_Å": "the vacant site: 0.00 0.00 0.00; O 139: -0.17 -0.30 -1.76; Zn 58: 0.55 1.47 -1.09; In 28: 0.84 -1.92 -0.72; Zn 64: -0.08 -1.36 1.82; Zn 55: -2.07 -0.27 -1.07; O 148: 0.92 2.43 0.64; O 134: 1.00 0.05 2.72; O 114: -3.03 0.57 0.49; O 106: 2.00 1.02 -2.40; In 34: 2.34 1.41 1.86; O 126: -1.79 -1.07 2.70; O 107: -2.43 1.45 -2.06; O 113: 3.52 0.53 0.33; Zn 62: -2.56 0.73 2.43; Zn 61: 3.29 -0.10 -1.49; O 99: 0.17 3.17 -1.91; O 132: -2.59 -2.04 -1.77; O 108: 2.81 -1.91 -1.71; In 41: 0.70 0.10 -3.79; Zn 54: -3.04 2.42 -0.42; In 45: -0.60 3.50 1.81", "about_this_form": ["In r²SCAN this form's highest filled level lies 0.3 to 0.7 eV under the conduction edge. ", "The film doesn't go back once this defect is undone, so its changes include a lasting rearrangement."], "nuclei": [{"nucleus": "¹⁷O of atom 132", "is": "the most changed O within 4 Å", "neighbours_(and_how_many_O_each_metal_has)": "Zn at 1.97 Å (4 O), In at 2.02 Å (5 O), Zn at 2.04 Å (5 O)", "from_the_defect_Å": 3.74, "in_the_perfect_film": "Zn at 1.96 Å (5 O), In at 2.12 Å (6 O), In at 2.17 Å (6 O), In at 2.42 Å (6 O)", "moved_from_there_Å": 1.04, "in_the_perfect_film_in_r²SCAN": {"C_Q_MHz": -2.52, "η": 0.93}, "C_Q_MHz": {"r²SCAN": 5.16, "LAK": 4.79, "HSE06": 5.39}, "η": {"r²SCAN": 0.43, "LAK": 0.41, "HSE06": 0.47}}, {"nucleus": "¹¹⁵In of atom 28", "is": "a metal with a share of the trapped electrons", "neighbours": "O at 2.18, 2.18 and 2.21 Å; nearest metal Zn at 2.76 Å", "from_the_defect_Å": 2.22, "in_the_perfect_film": "O at 2.05, 2.15, 2.15, 2.15 and 2.27 Å; nearest metal Zn at 3.06 Å", "moved_from_there_Å": 0.37, "s_electrons_gained_in_r²SCAN": 0.2, "in_the_perfect_film_in_r²SCAN": {"C_Q_MHz": 182, "η": 0.83}, "C_Q_MHz": {"r²SCAN": -242, "LAK": -256, "HSE06": -259}, "η": {"r²SCAN": 0.73, "LAK": 0.68, "HSE06": 0.7}}], "other_atoms_within_4_Å": {"columns": "the atom (and its neighbours), its distance from the defect in Å, C_Q in MHz in the perfect film in r²SCAN, the same here in r²SCAN, LAK and HSE06, and η here in r²SCAN", "rows": ["O 139 (In2Zn2, was In3Zn) 1.80 2.57 -1.68 -1.73 -1.77 0.82", "Zn 58 (4 O) 1.91 32.7 19.7 20.1 20.2 0.81", "Zn 64 (3 O, was 4 O) 2.27 -19.7 -7.5 -7.3 -7.7 0.88", "Zn 55 (4 O) 2.35 35.7 23.3 23.9 23.7 0.47", "O 148 (In3Zn) 2.68 2.23 1.38 -1.22 1.50 0.86", "O 134 (In2Zn2) 2.90 1.34 2.13 1.95 2.28 0.63", "O 114 (InZn3) 3.13 2.47 2.68 2.71 2.70 0.31", "O 106 (In2Zn2) 3.29 1.79 1.61 1.49 1.76 0.28", "In 34 (6 O) 3.31 157 176 175 185 0.45", "O 126 (Zn4) 3.41 2.40 -2.26 -2.21 -2.25 0.68", "O 107 (In2Zn2) 3.50 2.19 2.18 2.04 2.30 0.55", "O 113 (In3Zn) 3.57 -1.58 -1.32 1.26 -1.43 0.96", "Zn 62 (4 O) 3.61 11.0 10.2 10.5 10.4 0.94", "Zn 61 (4 O) 3.61 15.7 17.0 17.3 17.2 0.80", "O 99 (In2Zn) 3.71 4.83 4.40 4.07 4.66 0.70", "O 108 (In3Zn) 3.80 -2.07 -2.12 -2.00 -2.20 0.73", "In 41 (6 O) 3.86 282 271 269 288 0.77", "Zn 54 (5 O) 3.91 -22.7 -22.3 -22.8 -23.3 0.36", "In 45 (6 O) 3.99 214 215 213 225 0.68"]}, "run_times": ["r²SCAN ground state, with core levels and field gradients, in VASP, 2 runs (167 to 168 atoms): 753 to 813 s each on 16 vCPUs (AMD EPYC).", "LAK ground state, with core levels and field gradients, in VASP (167 atoms): 925 s on 16 vCPUs (Intel Xeon).", "HSE06 ground state, with core levels and field gradients, in VASP (167 atoms): 1,832 s on 16 vCPUs (Intel Xeon)."]}